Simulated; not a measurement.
{"formula": "Ti4ZnGa3", "space_group": "Fmmm", "property": "surface energy and work function", "of": {"face": "(1 1 1)", "terminations": ["Zn, with Ti at 0.53 Å beneath it as cut", "Ti, with Ga at 0.52 Å, Ti at 1.06 Å, Ga at 1.59 Å, Ti at 2.11 Å and Ga at 2.65 Å beneath it as cut"]}, "method": {"name": "r²SCAN on a slab", "program": "dft", "known_error": "In our r²SCAN tests, work functions were 0.2 eV too low on average and up to 0.7 (37 faces of 16 crystals), and five elements' mean surface energies within 21% of measurement; compounds' are untested."}, "notes": ["The surface stress is rough: in our test on one face of a metal, it went from 0.8 to 1.9 N/m with the mesh and the thickness.", "The cut breaks 20.6 Ti–Ga (2.77 to 2.80 Å), 13.7 Ti–Zn (2.78 Å), 10.3 Ti–Ti (2.80 to 2.81 Å), 6.9 Zn–Ga (2.78 to 2.81 Å) and 3.4 Ga–Ga (2.81 Å) bonds per nm², for the two new faces together.", "The slab's two sides differ, so its energy and stress are their means, and any pair of numbers is in the order of the terminations.", "The slab is bare and stoichiometric. A learned potential (PET-OMat) chose its cut and starting positions, from which r²SCAN relaxed it, with its middle held. A reconstruction may have been missed, and no other thickness was tried."], "structure": {"cell": {"a": 5.619, "b": 7.8, "c": 11.215}, "sites": [["Ti", "16j", 0.25, 0.25, 0.1248], ["Zn", "4a", 0, 0, 0], ["Ga", "4b", 0, 0, 0.5], ["Ga", "8i", 0, 0, 0.2478]], "relaxed_in": "r²SCAN", "starting_structure": "a calculated one from the Alexandria database", "slab": {"atoms": 24, "thickness_A": 12.7, "surface_cell": {"a": 4.81, "b": 6.27, "gamma": 105.2}}}, "values": {"mean_surface_energy_J_per_m2": 2.02, "work_function_eV": [4.26, 3.51], "mean_tensile_surface_stress_averaged_over_directions_N_per_m": 1.8, "outer_atoms_move_out_from_slab_middle_A": [{"Zn": -0.14}, {"Ti": -0.21}]}, "ground_state": {"method": "r²SCAN", "program": "dft", "energy_above_hull_meV_per_atom": 12, "magnetic_order": "none"}, "notes_on_the_results": {"notes": ["Another cut of this face gives 2.01 J/m²."]}, "run_times": {"this_property": ["The learned potential PET-OMat, first guess at the structure, which DFT may not use (8 atoms): 9 s on 4 vCPUs (AMD EPYC).", "The learned potential PET-OMat, screening and relaxations of candidate slabs, 3 runs (at most 112 atoms): from 28 s (1 face) to 2.4 min (13 faces) on 16 vCPUs (AMD EPYC), summing to 3.5 min.", "r²SCAN relaxation in a fixed cell, 2 runs (48 atoms, cell with vacuum): 37 s (25 k-points, 4 steps) and 54 s (24 k-points, 5 steps) on 16 vCPUs (AMD EPYC).", "r²SCAN single point, 2 runs: 1.7 min (48 atoms, 49 k-points, cell with vacuum) and 1.7 min (8 atoms, 1,617 k-points) on 4 vCPUs.", "r²SCAN single point, 2 runs: 44 s (16 atoms, 864 k-points) and 2.4 min (48 atoms, 54 k-points, cell with vacuum) on 16 vCPUs.", "r²SCAN relaxation in a fixed cell, 3 runs (cell with vacuum): from 50 s (48 atoms, 35 k-points, 4 steps) to 83 s (24 atoms, 48 k-points, 5 steps) on 16 vCPUs (Intel Xeon), summing to 3.1 min.", "r²SCAN single point, 6 runs: from 14 s (8 atoms, 12×12×12 k-mesh) to 2.0 min (24 atoms, 108 k-points, cell with vacuum) on 16 vCPUs (Intel Xeon), summing to 5.3 min.", "Together these used 4.6 vCPU-hours.", "These runs were for 5 cuts of its faces together."]}}